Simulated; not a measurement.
{"formula": "TlCeTeS", "space_group": "R3m", "property": "refractive index and optical absorption", "method": {"name": "r²SCAN+rVV10 by independent particles, moved to HSE06's gap, without excitons, local fields, phonons or spin–orbit coupling", "program": "dft", "known_error": "We have no test on magnets, and in our tests on 54 other crystals with direct gaps over 1.2 eV, it missed the refractive index measured below the gap by 3% on average."}, "notes": ["Spin–orbit coupling, which is left out, splits a partly filled f shell, and may change the gap and this spectrum markedly.", "The onsets share the error of HSE06's gap. We have no test on such magnets, and in our tests on 44 magnetic insulators of 3d metals HSE06 missed the measured gap by 0.7 eV on average.", "The remaining notes are on the crystal's structure and ground state.", "r²SCAN leaves the 4f electron of trivalent Ce at the Fermi level, which can make an insulator a metal. A partly filled 4f shell has several states in r²SCAN, and a calculation can end in one that is up to 0.1 eV per atom above the lowest.", "r²SCAN+rVV10 can choose the wrong magnetic order, or give one to a crystal that really has none."], "caution": "Some of these results are doubtful; see the notes after them.", "values": {"refractive_index_at_long_wavelengths": 2.5, "electronic_permittivity": 6.26, "refractive_index_at_589_nm": 2.63, "refractive_index_at_589_nm_by_polarisation": {"across c": 2.63, "along c": 2.64}, "birefringence_at_long_wavelengths": 0.017, "birefringence_at_589_nm": 0.013, "abbe_number": null, "onset_of_direct_absorption_at_1_per_μm_eV": 2.74, "onset_above_band_gap_eV": 0.79, "onset_of_direct_absorption_at_10_per_μm_eV": 4.33, "direct_absorption_at_589_nm_per_μm": 0, "efficiency_of_an_ideal_solar_cell_0.5_μm_thick_by_direct_absorption_percent": 3.7}, "structure": {"cell": {"a": 4.393, "c": 23.112}, "sites": [["Tl", "3a", 0, 0, 0], ["Ce", "3a", 0, 0, 0.488], ["Te", "3a", 0, 0, 0.2399], ["S", "3a", 0, 0, 0.7649]], "relaxed_in": "r²SCAN+rVV10", "starting_structure": "a calculated one from the Open Quantum Materials Database"}, "ground_state": {"method": "r²SCAN+rVV10", "program": "dft", "energy_above_hull_meV_per_atom": 61, "magnetic_order": "antiferromagnetic", "kind_of_order_is_decided_in_this_method": false}, "notes_on_the_results": {"notes": ["Every transition is moved up by 1.87 eV, which makes the least direct gap 2.74 eV, as in HSE06. The band gap in HSE06 is 1.95 eV, and without phonons nothing is absorbed between the two.", "The transition across r²SCAN+rVV10's least direct gap is forbidden or nearly so: its Kane energy 2|p|²/m is under 0.01 eV. The first transition at that point whose mean Kane energy is 1 eV or more lies 2.74 eV higher.", "Some polarisation reaches 1 per μm at 2.74 eV, and at 3.18 eV all of them do, a spread of 0.44 eV. By axis, it is first reached at 2.74 eV across c and 3.18 eV along c. In between, the strongest absorption falls back to 0.90 per μm, at 2.98 eV.", "Up to 10 eV, the mean ε₂, smoothed by 0.1 eV, has a peak of 15 at 6.4 eV.", "The mean index rises by 0.1160 from 656 to 486 nm, for an Abbe number of 14.1, which doesn't count, since the crystal absorbs at or near those wavelengths.", "Sunlight (AM1.5G) offers 15.8 mA/cm² above the band gap of 1.95 eV, of which a film 500 nm thick on a mirror, with no reflection at its front, absorbs 2.5 by direct transitions. With only the radiative loss of a perfect absorber with that gap, a film's efficiency would be 3.7%. With so indirect a gap a real film also absorbs with a phonon's help, as silicon does, and could be far more efficient. That is as uncertain as the absorption near the edge.", "The shift exceeds the gap that it corrects, so the strength of the absorption near the edge is uncertain. Where that absorption is strong, the index is uncertain too, even at long wavelengths. In a magnet one shift for all transitions is crude, and those within an ion's own shell, which colour many such crystals, are missing. Local fields would lower the index and the absorption most for light polarised perpendicular to its layers. In our tests on four layered semiconductors, that index less the one within the layers was 0.2 to 0.6 too high, so a large birefringence may be half the real one, and a small one many times too small or of the wrong sign. With Tl, spin–orbit coupling could lower the edge by anything from almost nothing to about 1.2 eV, and no value from this spectrum is corrected for that. If p, d or f levels of Tl and Te form a band edge, spin–orbit coupling mixes them, which can brighten a weak or forbidden transition, though not one that parity forbids, and can shrink the spread between polarisations. r²SCAN+rVV10 misplaces the f levels of Ce, so the transitions from or to them are unreliable.", "The remaining notes are on the crystal's structure and ground state.", "The magnetic order is undecided, since the states that were compared may fill their orbitals differently.", "Beside the open 4f shell of trivalent Ce, the gap in r²SCAN+rVV10 usually opens at the 4f levels, and one of this size was typically a third of HSE06's in our tests."]}, "run_times": {"this_property": ["HSE06 single point with band energies, with its SCF unconverged (8 atoms, 49 k-points, bands at 4 k-points, spin-polarised): 38 s on 16 vCPUs (Intel Xeon).", "HSE06 single point with band energies (8 atoms, 49 k-points, bands at 4 k-points, spin-polarised): 4.6 min on 16 vCPUs (Intel Xeon).", "r²SCAN+rVV10 single point with independent-particle optics, 2 runs (8 atoms, 169 k-points, spin-polarised): 2.3 min (1 k-point for the optics, 38 empty bands) and 14 min (69 empty bands, k·p interpolation between the k-points) on 4 vCPUs (Intel Xeon).", "Together these used 2.5 vCPU-hours."]}}